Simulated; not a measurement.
{"step": "Si–Si + NH₃ → Si–NH₂ + H–Si", "site": "a vacancy of O", "place": "0.0 Å into the Si from interface 1, Si(001) under SiO₂", "stack": "SiO₂ on Si(001)", "series": ["the reactions of one O vacancy (at O189, a vacancy of O) in a stack of SiO₂ on Si(001), by the reagent"], "model": "The clean cell has 258 atoms and is 12.2 × 12.2 Å in the plane. It repeats 18 Å of Si and 12 Å of amorphous SiO₂, with no vacuum. In the plane the Si has r²SCAN's lattice constant (a = 5.444 Å). The film is one small, fully bonded network of about 2.3 g/cm³, which stands in for the glass. The channel's atoms with one, two and three bonds to O number 2, 6 and 2 at interface 1, and 4, 5 and 2 at interface 2. The cell is one of 48 networks that were annealed by switching bonds under a model of springs, with six H atoms on chosen sorts of site. The learned potential PET-MAD relaxed the lowest, and r²SCAN chose among eight for a low energy, a clean gap, a small field in the channel and a usual density. The cell was aged until 47 anneals and pushes with PET-MAD proposed nothing that r²SCAN put 0.01 eV lower. r²SCAN then relaxed its atoms and its period. A real interface has many local structures, and this is only one.", "method": "Plane-wave PAW DFT in our DFT code, with waves that fade out about a cutoff of 510 eV and end at 561, the one k-point (¼, ¼, ¼) and 0.01 eV of Gaussian smearing. A model of springs sketched routes for this step, with its possible partners and the sides from which they meet. PET-MAD and another learned potential followed those, and proposed 3 routes. The meta-GGA r²SCAN took a single point at each one's top, and relaxed the ends of each, with all atoms free in a fixed lattice. It ran a climbing-image nudged elastic band of five inner images on 1 of them. The screened hybrid HSE06 then relaxed that route's ends and band again. The values in the double range-separated hybrid HISS are single points on HSE06's structures. The values in r²SCAN+rVV10 and the GGA RPBE are single points on r²SCAN's structures. The periodic images of each stage's fitted dipole are removed by this study's own model of layered dielectrics. Every functional's start, top and end were solved with a search for lower electronic states. This is one step at one site of one model, and another mechanism can be lower. The energies have no vibrations, tunnelling or temperature.", "known_errors": "Against 10 measured activation energies of H₂'s reaction with dangling bonds and of the H's loss, with zero-point terms, HSE06 was 0.35 eV off on average (16% of their size). That missed our marks, but beat predicting no change between like cases. The others' mean misses were: HISS 0.36 eV (17%), r²SCAN 0.39 eV (18%). At the Si and Ge of a channel, its barriers counted from H₂ in the gas were on average 0.33 eV too low (21%), and its energies to free an H atom 0.48 eV too high (18%). Some of the measured barriers count from H₂ dissolved in the oxide, which could move that first error by 0.1 eV (6%) either way. Those are all in Si, SiGe, SiC or SiO₂, and no other material's, passivant's or step's energy was checked. In 162 cases drawn at random, a wider search from another seed found a top over 0.1 eV lower in r²SCAN for 11, by up to 1.05 eV (65% of its barrier). In 124 cases, VASP's r²SCAN barrier on the same structures differed by 0.01 eV on average (0.9%). A site alone was relaxed once from the clean stack's structure, with no search for lower forms. ", "notes": ["In HSE06 and r²SCAN the step between the relaxed ends differs from its name, as Si166–N259 also breaks and Si121–N259 also forms.", "In HSE06 and r²SCAN an atom over 5 Å away moves by over 0.4 Å between the ends, so the energies may include a change in the stack itself.", "In HSE06 and r²SCAN the path passes a well of at least 0.70 eV, so it is more than one step, and only one of its tops was climbed."], "conventions": "The reaction energy is the end's less the start's. Each is this route's own local minimum, with the reactants or the products side by side, and their lowest form can lie well under it. Atoms keep their numbers in the clean stack, but for added ones and the site's own H, which follow those, and z runs across the layers. Each near atom is given in one periodic image, so a bond may cross the cell's edge. An IAO charge is an atom's charge in our DFT code's intrinsic atomic orbitals.", "bonds_in_HSE06": {"broken": ["Si121–Si158", "Si166–N259", "N259–H262"], "formed": ["Si121–N259", "Si121–H262", "Si158–N259"]}, "barrier_eV": {"HSE06": 1.98, "HISS": 2.03, "r²SCAN": 1.97, "r²SCAN+rVV10": 1.98, "RPBE": 2.02}, "reverse_barrier_eV": {"HSE06": 1.4, "HISS": 1.51, "r²SCAN": 1.39, "r²SCAN+rVV10": 1.38, "RPBE": 1.26}, "reaction_energy_eV": {"HSE06": 0.58, "HISS": 0.51, "r²SCAN": 0.58, "r²SCAN+rVV10": 0.6, "RPBE": 0.77}, "eV over the neutral site alone and NH₃ in the gas": {"start": {"HSE06": -0.06, "HISS": -0.11, "r²SCAN": -0.28, "r²SCAN+rVV10": -0.54, "RPBE": 0.5}, "top": {"HSE06": 1.92, "HISS": 1.91, "r²SCAN": 1.69, "r²SCAN+rVV10": 1.44, "RPBE": 2.52}, "end": {"HSE06": 0.52, "HISS": 0.4, "r²SCAN": 0.3, "r²SCAN+rVV10": 0.06, "RPBE": 1.26}}, "agreement_of_the_functionals": {"spread_of_the_barrier": "0.06 eV, or 3% of HSE06's barrier", "all_give_the_reaction_energy_one_sign": true}, "paths": {"HSE06": {"distance_along_it_angstrom": [0.0, 2.74, 6.08, 9.39, 13.85, 16.97, 20.39], "uncorrected_energy_eV": [0.0, 0.71, 0.0, 0.12, 1.29, 1.99, 0.58], "lengths_angstrom": {"Si121–Si158": [2.38, 2.38, 2.38, 2.39, 2.41, 3.5, 2.98], "Si121–N259": [3.72, 4.4, 3.73, 3.58, 2.85, 2.89, 2.0], "Si121–H262": [3.67, 4.17, 3.61, 4.42, 2.61, 1.82, 1.56], "Si158–N259": [3.85, 4.25, 3.87, 3.69, 2.01, 1.77, 1.78], "Si166–N259": [1.99, 3.07, 2.0, 2.04, 3.61, 3.87, 3.68], "N259–H262": [1.01, 1.01, 1.02, 1.01, 1.01, 1.2, 2.28]}}, "r²SCAN": {"distance_along_it_angstrom": [0.0, 2.63, 4.07, 7.36, 12.09, 15.41, 18.83], "uncorrected_energy_eV": [0.0, 0.72, 0.02, 0.04, 1.31, 1.98, 0.58], "lengths_angstrom": {"Si121–Si158": [2.38, 2.38, 2.38, 2.38, 2.4, 3.5, 2.99], "Si121–N259": [3.74, 4.14, 3.73, 3.74, 2.89, 2.9, 2.04], "Si121–H262": [3.74, 3.39, 3.45, 4.73, 2.68, 1.87, 1.55], "Si158–N259": [3.86, 4.09, 3.84, 3.85, 2.1, 1.78, 1.78], "Si166–N259": [2.0, 3.01, 2.01, 2.0, 3.43, 3.84, 3.68], "N259–H262": [1.02, 1.01, 1.02, 1.02, 1.02, 1.17, 2.29]}}}, "hydrogen's_vibrations_in_r²SCAN": {"moving_atoms_with_all_others_held": ["H262"], "harmonic_modes_per_cm": {"start": [1048, 1219, 3393], "top": [251, 1369, 1496], "end": [684, 1112, 1754]}, "note": "The top's unstable mode needs atoms that are held here, so it isn't among these, and the top's zero-point term keeps a mode too many.", "zero_point_energy_to_add_eV": {"barrier": {"H": -0.158, "D": -0.112}, "reverse_barrier": {"H": -0.027, "D": -0.019}, "reaction_energy": {"H": -0.131, "D": -0.092}}}, "rates": {"about": "Estimates as (kT/h) exp(−barrier/kT), with any zero-point term above, and with no entropy or tunnelling. They are for atoms that already lie as at that end, so the supply of a reactant isn't in them. A barrier under 0.15 eV has none, nor has a path with no top between its ends, or an end that is held or that lies over a dip. The isotope ratio is from the harmonic partition functions of the modes above. An error of 0.1 eV is a factor of 18 at 125 °C, and of 6 at 400 °C.", "forward at 125 °C": {"log10_per_second": {"HSE06": -10.1, "HISS": -10.8, "r²SCAN": -10.0, "r²SCAN+rVV10": -10.1, "RPBE": -10.7}, "spread_in_decades": 0.8, "rate_over_that_with_D_for_every_moving_H": 3.2}, "forward at 400 °C": {"log10_per_second": {"HSE06": -0.5, "HISS": -0.9, "r²SCAN": -0.4, "r²SCAN+rVV10": -0.5, "RPBE": -0.8}, "spread_in_decades": 0.5, "rate_over_that_with_D_for_every_moving_H": 1.8}, "reverse at 125 °C": {"log10_per_second": {"HSE06": -4.5, "HISS": -5.9, "r²SCAN": -4.3, "r²SCAN+rVV10": -4.2, "RPBE": -2.7}, "spread_in_decades": 3.2, "rate_over_that_with_D_for_every_moving_H": 1.1}, "reverse at 400 °C": {"log10_per_second": {"HSE06": 2.9, "HISS": 2.0, "r²SCAN": 2.9, "r²SCAN+rVV10": 3.0, "RPBE": 3.9}, "spread_in_decades": 1.9, "rate_over_that_with_D_for_every_moving_H": 1.0}}, "electrons_in_HSE06": {"gap of Si, eV": 1.13, "start": {"iao_charges": {"N259": -0.71, "H260": 0.33, "H261": 0.33, "H262": 0.32, "Si158": 1.43, "Si121": 0.5}}, "top": {"iao_charges": {"N259": -0.8, "H260": 0.34, "H261": 0.34, "H262": 0.19, "Si158": 1.8, "Si121": 0.22}, "localised orbitals over the valence edge of Si": [{"eV": 0.17, "spin": "both", "filling": 1.0, "largest_shares": {"Si121": 0.27, "H262": 0.17, "Si114": 0.08, "N259": 0.07}}]}, "end": {"iao_charges": {"N259": -0.85, "H260": 0.32, "H261": 0.33, "H262": -0.23, "Si158": 1.78, "Si121": 0.77}}}, "ends_in_HSE06": {"start": [{"atom": "N259", "bonds_angstrom": {"H260": 1.013, "H261": 1.014, "H262": 1.015, "Si166": 1.993}, "bond_angles_degrees": [106.6, 106.9, 107.6, 107.8, 112.4, 115.2]}, {"atom": "H260", "bonds_angstrom": {"N259": 1.013}}, {"atom": "H261", "bonds_angstrom": {"N259": 1.014}}, {"atom": "H262", "bonds_angstrom": {"N259": 1.015}}, {"atom": "Si158", "bonds_angstrom": {"O197": 1.609, "O238": 1.62, "O225": 1.632, "Si121": 2.377}, "bond_angles_degrees": [102.7, 106.5, 107.3, 108.8, 115.0, 116.1]}, {"atom": "Si121", "bonds_angstrom": {"O196": 1.624, "Si114": 2.366, "Si158": 2.377, "Si119": 2.421}, "bond_angles_degrees": [100.4, 106.4, 106.8, 107.4, 113.2, 122.8]}], "end": [{"atom": "N259", "bonds_angstrom": {"H261": 1.013, "H260": 1.018, "Si158": 1.777, "Si121": 2.005}, "bond_angles_degrees": [103.9, 107.1, 108.2, 108.3, 113.2, 115.8]}, {"atom": "H260", "bonds_angstrom": {"N259": 1.018}}, {"atom": "H261", "bonds_angstrom": {"N259": 1.013}}, {"atom": "H262", "bonds_angstrom": {"Si121": 1.56}}, {"atom": "Si158", "bonds_angstrom": {"O197": 1.586, "O225": 1.588, "O238": 1.602, "N259": 1.777}, "bond_angles_degrees": [104.9, 107.4, 108.3, 108.7, 113.4, 113.9]}, {"atom": "Si121", "bonds_angstrom": {"H262": 1.56, "O196": 1.696, "N259": 2.005, "Si114": 2.329, "Si119": 2.43}}]}, "near_atoms_in_HSE06_angstrom": {"start": {"H262": [0.46, -1.29, 2.53], "N259": [1.22, -1.89, 2.23], "H261": [1.64, -2.29, 3.06], "Si121": [-0.42, -1.12, -1.03], "H260": [1.91, -1.28, 1.8], "Si158": [-1.34, 0.43, 0.52], "O196": [0.07, -2.29, -0.01], "O197": [-1.55, 1.93, -0.02], "O238": [-2.79, -0.21, 0.86], "Si114": [1.4, -0.6, -2.44], "O183": [2.09, 2.82, 0.01], "O251": [2.77, 1.09, 1.97], "Si130": [-1.84, 2.77, -1.38], "O225": [-0.53, 0.56, 1.93], "Si125": [3.31, 0.01, -1.15], "Si131": [3.18, 1.72, 0.49], "Si166": [0.69, -3.39, 1.03], "Si119": [-2.23, -1.82, -2.48], "Si111": [0.12, 3.02, -2.66], "O140": [0.66, 2.46, 3.39], "O222": [-2.4, -2.33, 2.3], "Si153": [-3.49, -1.54, 1.45], "H132": [3.75, -1.23, -0.43], "Si102": [0.76, 1.14, -3.92], "Si165": [-0.45, 1.3, 3.38], "O207": [2.34, -3.62, 0.95], "O247": [-0.26, -3.87, 2.31], "Si122": [1.85, 3.8, -1.3], "O200": [-0.11, 0.09, 4.41], "H141": [1.41, 2.33, 2.8], "Si120": [-3.46, 1.8, -2.76], "Si151": [-1.64, -3.54, 3.03], "Si109": [-2.82, -0.08, -3.98], "Si149": [3.76, 0.75, 3.24], "O193": [3.08, -0.4, 4.14], "O219": [-1.38, -2.98, 4.54], "Si155": [2.94, -1.37, 5.43], "O220": [2.9, -2.92, 4.99], "O177": [2.39, -5.24, 4.01]}, "top, those over 0.1 Å from the start": {"H262": [0.0, 0.0, 0.0], "N259": [0.01, 0.23, 1.18], "H261": [0.14, -0.68, 1.61], "Si121": [-0.35, -1.25, -1.28], "H260": [0.75, 0.86, 1.51], "Si158": [-1.63, 0.89, 1.18], "O197": [-1.57, 2.05, 0.11], "O238": [-2.71, -0.21, 0.79], "Si114": [1.5, -0.81, -2.6], "O183": [2.14, 2.73, -0.07], "O251": [2.82, 0.98, 1.84], "O225": [-1.82, 1.41, 2.69], "Si125": [3.35, -0.11, -1.24], "Si131": [3.24, 1.62, 0.39], "Si166": [0.61, -3.57, 0.82], "Si119": [-2.19, -1.96, -2.58], "Si111": [0.14, 2.86, -2.69], "O140": [0.68, 2.29, 3.19], "H132": [3.85, -1.31, -0.52], "Si102": [0.79, 0.99, -3.97], "Si165": [-0.66, 1.63, 3.8], "O207": [2.22, -3.45, 1.04], "O247": [-0.19, -3.66, 2.25], "Si122": [1.89, 3.68, -1.41], "O200": [-0.25, 0.22, 4.46], "H141": [0.7, 3.24, 3.0], "Si120": [-3.39, 1.7, -2.79], "Si151": [-1.6, -3.45, 3.0], "Si109": [-2.77, -0.18, -4.04]}, "end, those over 0.1 Å from the start": {"H262": [-1.06, 0.24, -1.59], "N259": [0.05, 0.08, 0.39], "H261": [0.6, -0.38, 1.11], "Si121": [-0.37, -1.1, -1.17], "H260": [0.58, 0.89, 0.05], "Si158": [-1.54, 0.69, 0.91], "O196": [-0.06, -2.35, -0.07], "O197": [-1.73, 2.06, 0.13], "O238": [-2.65, -0.41, 0.54], "Si114": [1.49, -0.73, -2.53], "O183": [2.1, 2.68, -0.07], "O251": [2.81, 1.01, 1.91], "O225": [-1.53, 0.84, 2.49], "Si125": [3.37, -0.1, -1.2], "Si131": [3.25, 1.62, 0.43], "Si166": [0.56, -3.53, 0.82], "Si119": [-2.21, -1.97, -2.5], "Si111": [0.09, 2.88, -2.66], "O140": [0.69, 2.26, 3.01], "Si153": [-3.49, -1.55, 1.35], "H132": [3.86, -1.32, -0.5], "Si102": [0.77, 1.03, -3.94], "Si165": [-0.53, 1.41, 3.62], "O207": [2.18, -3.38, 1.02], "O247": [-0.21, -3.63, 2.25], "Si122": [1.86, 3.67, -1.38], "H141": [1.43, 1.83, 2.57], "Si120": [-3.43, 1.71, -2.78], "Si109": [-2.8, -0.2, -3.98]}}, "run_times": ["r²SCAN relaxation in our DFT code (258 atoms): 66 s on 16 vCPUs (AMD EPYC).", "r²SCAN single point with a search for lower states in our DFT code, 5 runs (257 to 261 atoms): 109 to 348 s each on 16 vCPUs (AMD EPYC, Intel Xeon).", "sketches of the reaction's routes from a model of springs: 6 s on 2 vCPUs (AMD EPYC).", "searches for saddles and their ends with a learned potential, and not DFT (261 atoms): 119 s on one shared H100.", "r²SCAN single point in our DFT code, 3 runs (261 atoms): 38 to 55 s each on 16 vCPUs (AMD EPYC, Intel Xeon 6975P-C).", "r²SCAN relaxation of a reaction's end in our DFT code, 7 runs (257 to 261 atoms): 92 to 455 s each on 16 vCPUs (AMD EPYC, Intel Xeon).", "search of the reaction's routes with the learned potential PET-MAD (261 atoms): 903 s on 16 vCPUs (AMD EPYC).", "r²SCAN elastic band in our DFT code (261 atoms): 3,968 s on 16 vCPUs (Intel Xeon).", "HSE06 relaxation in our DFT code (258 atoms): 20 s on one H100.", "HSE06 single point with a search for lower states in our DFT code (258 atoms): 34 s on one H200.", "HSE06 relaxation of a reaction's end in our DFT code, 2 runs (261 atoms): 506 to 731 s each on 16 vCPUs (AMD EPYC 9755, Intel Xeon Platinum 8488C).", "HSE06 elastic band in our DFT code (261 atoms): 5,686 s on 32 vCPUs (AMD EPYC).", "HSE06 single point with a search for lower states in our DFT code, 3 runs (261 atoms): 558 to 1,250 s each on 32 vCPUs (AMD EPYC, Intel Xeon).", "HSE06 relaxation of a reaction's end in our DFT code (257 atoms): 19 s on one H100.", "HSE06 single point with a search for lower states in our DFT code (257 atoms): 35 s on one H100.", "HISS single point with a search for lower states in our DFT code, 3 runs (261 atoms): 569 to 745 s each on 32 vCPUs (AMD EPYC).", "HISS single point with a search for lower states in our DFT code (258 atoms): 60 s on one H200.", "HISS single point with a search for lower states in our DFT code (257 atoms): 73 s on one H100.", "RPBE single point with a search for lower states in our DFT code, 5 runs (257 to 261 atoms): 65 to 242 s each on 16 vCPUs (AMD EPYC, AMD EPYC 9755, Intel Xeon).", "r²SCAN+rVV10 single point with a search for lower states in our DFT code, 5 runs (257 to 261 atoms): 100 to 264 s each on 16 vCPUs (AMD EPYC, AMD EPYC 9755, Intel Xeon).", "r²SCAN displacements of hydrogen in our DFT code, 3 runs (261 atoms): 166 to 346 s each on 16 vCPUs (AMD EPYC, Intel Xeon)."]}